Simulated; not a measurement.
{"formula": "CsC6HO4Cl2·2H2O", "space_group": "P2_1/c", "property": "band gap under pressure", "method": {"name": "r²SCAN+rVV10, from cells of slightly less and more volume with the shape and atoms relaxed, at 0 K", "program": "dft", "known_error": "In our tests of r²SCAN on nine mostly stiff crystals without moments, the gap's dE/d ln V was on average 1.0 eV from the measured one and its dE/dP 7 meV per GPa, though a soft crystal's error per GPa can be many times that."}, "notes": ["The remaining notes are on the crystal's structure and ground state.", "The gap in r²SCAN+rVV10 is typically 20 to 30% too narrow, by our tests."], "caution": "Some of these results are doubtful; see the notes after them.", "values": {"gap_slope_with_pressure_meV_per_GPa": -54.2, "gap_slope_with_log_volume_eV": 0.92, "least_direct_gap_slope_with_log_volume_eV": 0.93, "hydrostatic_bulk_modulus_GPa": 17.0}, "structure": {"cell": {"a": 9.332, "b": 6.799, "c": 17.34, "beta": 116.81}, "sites": [["Cs", "4e", 0.1771, 0.0585, 0.1438], ["H", "4e", 0.0631, 0.1263, 0.4443], ["H", "4e", 0.0867, 0.6384, 0.0392], ["H", "4e", 0.2315, 0.5347, 0.1786], ["H", "4e", 0.3756, 0.0332, 0.7705], ["H", "4e", 0.4529, 0.0746, 0.6713], ["C", "4e", 0.3011, 0.6899, 0.4758], ["C", "4e", 0.3022, 0.7386, 0.8985], ["C", "4e", 0.3991, 0.2384, 0.9479], ["C", "4e", 0.4003, 0.1849, 0.5235], ["C", "4e", 0.4402, 0.6778, 0.8966], ["C", "4e", 0.4637, 0.6688, 0.5571], ["O", "4e", 0.0541, 0.6222, 0.0844], ["O", "4e", 0.1782, 0.6437, 0.4811], ["O", "4e", 0.2809, 0.1228, 0.5304], ["O", "4e", 0.3338, 0.0338, 0.7078], ["O", "4e", 0.4381, 0.6101, 0.8259], ["O", "4e", 0.4625, 0.5913, 0.6218], ["Cl", "4e", 0.1225, 0.7293, 0.8054], ["Cl", "4e", 0.2173, 0.2291, 0.8561]], "relaxed_in": "r²SCAN+rVV10", "starting_structure": "a measured one from the Crystallography Open Database"}, "ground_state": {"method": "r²SCAN+rVV10", "program": "dft", "energy_above_hull_meV_per_atom": 233, "band_gap_eV": 1.3, "magnetic_order": "none"}, "notes_on_the_results": {"notes": ["With 2% less and more volume (steps of 0.02 in ln V), and the shape and atoms relaxed, the pressure changes by +0.37 and −0.31 GPa, which is a bulk modulus of 17.0 GPa. Each 1% of volume changes a by 0.10%, b by 0.71% and c by 0.22%, and the angles too.", "The r²SCAN+rVV10 gap changes by −18 meV when squeezed and by +19 meV when stretched, so dE/d ln V is 0.92 eV and dE/dP is −54.2 meV per GPa.", "The gap stays direct, so the least direct gap has nearly the same slope.", "A slope of under 1 eV in the volume is within the method's error, so even its sign is unsure.", "The remaining notes are on the crystal's structure and ground state.", "Its volume ends 6% smaller than in the measured structure from which it began."]}, "run_times": {"this_property": ["r²SCAN+rVV10 relaxation in a fixed cell, 7 runs (80 atoms, 50 k-points): from 87 s (7 steps) to 4.0 min (10 steps) on 16 vCPUs (Intel Xeon), summing to 19 min.", "r²SCAN+rVV10 single point with band energies, 3 runs (80 atoms, 12 k-points): from 42 s to 53 s (both of those: bands at 36 k-points) on 16 vCPUs (Intel Xeon), summing to 2.4 min.", "Together these used 5.7 vCPU-hours."]}}